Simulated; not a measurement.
{"formula": "BaGeV2O8", "space_group": "P-3", "property": "Bader charges", "method": {"name": "r²SCAN, with Bader's analysis of the density", "program": "our DFT code", "known_error": "In our tests on over 100 crystals, our DFT code's and VASP's mean charges of an element differed by 0.01 e in the median, and by about 0.3 e at most, in perchlorates, where our DFT code's match a calculation with all the electrons."}, "notes": ["Sites are numbered by element in the order of the structure's list, and are given only where an element's atoms differ by 0.05 e or more.", "A Bader charge is not an oxidation state: in a salt it's usually smaller, and in an alloy it also counts how the atoms share the space.", "Our own script averages the atoms' charges, and gives any maximum of the density on a bond between two like atoms of a non-metal or metalloid to those atoms.", "The remaining notes are on the crystal's structure and ground state.", "In our tests on thirteen oxides of pentavalent V, the gap in r²SCAN was from 13% narrower than the measured one to 30% wider, and more often wider."], "structure": {"cell": {"a": 5.218, "c": 7.249}, "sites": [["Ba", "1a", 0, 0, 0], ["Ge", "1b", 0, 0, 0.5], ["V", "2d", "1/3", "2/3", 0.2788], ["O", "2d", "1/3", "2/3", 0.0511], ["O", "6g", 0.0682, 0.3138, 0.3438]], "relaxed_in": "r²SCAN", "starting_structure": "a calculated one from the Alexandria database"}, "values": {"mean_charges_e": {"Ba": 1.69, "Ge": 2.63, "V": 2.27, "O": -1.11}, "charges_of_unlike_sites_e": {"O1": -1.0, "O2": -1.14}, "mean_basin_volumes_Å3": {"Ba": 24.1, "Ge": 5.8, "V": 7.6, "O": 15.7}}, "ground_state": {"method": "r²SCAN", "program": "our DFT code", "energy_above_hull_meV_per_atom": 0, "magnetic_order": "none"}, "run_times": {"this_property": ["Our DFT code, r²SCAN single point with Bader charges (12 atoms, 245 k-points): 15 s on 4 vCPUs (AMD EPYC)."]}}